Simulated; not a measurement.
{"formula": "Sc2Mg8Ag", "space_group": "P4/mmm", "property": "orbital make-up of the electronic states", "method": {"name": "r²SCAN, with Löwdin's projections of the states", "program": "our DFT code", "known_error": "In our tests on 61 crystals, our DFT code and VASP agreed within 0.05 eV on a centre and 1 point on a share nine times in ten, but another choice of orbitals often changes a share by 10 to 60% of itself, and typically moves a centre by 0.1 eV, or by 0.3 for an early metal's d and 0.7 for a metal's p."}, "notes": ["Our DFT code projects the states on free atoms' orbitals, made orthogonal by Löwdin's method, and our own script averages over energy, so counts and shares are approximate.", "A shell's centre is the mean energy of the middle 80% of its filled states, over all its element's atoms, and its marks are the means around their 10% and 90% points. Its count includes its share of the bonds, so a formally empty shell has one too.", "Energies are from the Fermi level, and states are counted down to −12 eV, or −17 for Sc 3d. A shell may have gaps between its marks, so its centre is a mean and needn't be a level. Weight in a distant band can pull a mark far out, and the centre too.", "Densities of states are of both spins, and are converged to about 5%, except beside narrow peaks and in dips. Those at the Fermi level are averaged over about 0.1 eV, so beside a steep edge they take in its tail.", "The d shell of Sc is wide enough to take in part of the neighbours' states, so its weight in the filled states and at the Fermi level can be too high."], "caution": "Some of these results are doubtful; see the notes after them.", "structure": {"cell": {"a": 4.763, "c": 10.998}, "sites": [["Sc", "2g", 0, 0, 0.3184], ["Mg", "2e", 0, 0.5, 0.5], ["Mg", "2h", 0.5, 0.5, 0.3239], ["Mg", "4i", 0, 0.5, 0.1366], ["Ag", "1a", 0, 0, 0]], "relaxed_in": "r²SCAN", "starting_structure": "a calculated one from the Alexandria database"}, "values": {"filled_shells": {"Sc 3d": {"electrons_per_atom": 2.3, "centre_eV": -0.93, "lower_mark_eV": -2.7, "upper_mark_eV": -0.1}, "Ag 4d": {"electrons_per_atom": 9.9, "centre_eV": -5.39, "lower_mark_eV": -5.6, "upper_mark_eV": -5.1}}, "states_at_the_fermi_level_per_eV_per_atom": 0.53, "mean_states_per_eV_per_atom_in_ranges_from_the_fermi_level": {"−1.5 to 0 eV": 0.56, "−0.3 to 0 eV": 0.63, "0 to 0.3 eV": 0.54, "0 to 1.5 eV": 0.57}, "shares_at_the_fermi_level_percent": {"Sc 3d": 51, "the rest": 48}, "states_at_the_fermi_level_per_eV_per_atom_of_its_element": {"Sc 3d": 1.49, "Ag 4d": 0.027}}, "ground_state": {"method": "r²SCAN", "program": "our DFT code", "energy_above_hull_meV_per_atom": 31, "magnetic_order": "none"}, "notes_on_the_results": {"notes": ["Within 1.5 eV of the Fermi level the density of states, per eV and atom and averaged over about 0.1 eV, is highest (0.95) at the upper end of that range. Within 1.5 eV of the Fermi level it is lowest (0.43) at −1.45 eV.", "The rest of the states lies in shells that aren't named, such as most elements' outer s, or in no orbital, as between the atoms. At the Fermi level it is so large that the named shells are a poor description. Most metals' empty p shells aren't projected on, so their neighbours' counts and shares take in part of that weight."]}, "run_times": {"this_property": ["Our DFT code, r²SCAN single point with density of states (11 atoms, 256 k-points, 1,176-point k-mesh for the density of states): 17 s on 16 vCPUs (AMD EPYC)."]}}